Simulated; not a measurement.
{"title": "the first reaction of F₂ near the Si–Si back bond of (*GeH)(*Si)₂SiH, on Si₀.₅Ge₀.₅(100)-(2×1), with one H on each dimer atom, at site 6", "sort": "an etchant's first reaction at a bond", "process": "chemical etching, by neutral molecules or atoms in a vacuum, with no ions, light or solvent", "equation": "the surface + F₂(g) → F (on its neighbour Si48) + F (on the site's own Si55), with the surface's Si48–Si55 (the named bond) parted", "notation": "A star marks an atom that is bound to the rest of the solid, a dot a dangling bond, and (g) one molecule or atom in the gas.", "surface": "Si₀.₅Ge₀.₅(100)-(2×1), with one H on each dimer atom.", "molecules": ["F₂, fluorine"], "method": {"slab": "The slab was cut from the bulk crystal, with 7 atomic layers and an H-capped back. The lowest 2 layers and their H are held. For this record DFT relaxed all but the 32 held atoms of the slab's 80 (Ge₂₈Si₂₈H₂₄), in a periodic cell of 11.07 by 11.07 Å at 90° (1.22 nm²) that is 25 Å high. The cell's sides and the held atoms' places were set beforehand, with our DFT code, another plane-wave PAW code.", "dft": "Plane-wave PAW DFT in VASP 6.6.1, with a cutoff of 500 eV, a 2×2 mesh of k-points shifted from Γ by 0.5 and 0.5 of a step, Gaussian smearing of 0.01 eV and a dipole correction. Each gas is one molecule in a box, at the same cutoff. The PAW datasets are VASP's F_GW_new, Ge_GW, H_GW and Si, whose projectors are applied in real space on slabs. Structures were converged on r²SCAN+rVV10's own forces, to 0.03 eV/Å unless a doubt says otherwise, by our optimiser, in which a learned potential only chooses the next point. Each energy is then a single point from a fresh start, with its total moment held at a whole number. Where a closed shell on a slab had orbitals that polarise easily, or a narrow gap, a start with opposed moments was tried too, and a triplet if that won, if the gap was narrow or, in r²SCAN+rVV10, if one atom had filled and empty levels close together. A molecule with a small gap was tried at other total moments. Other methods began from r²SCAN+rVV10's moments, and on a slab kept an open shell's total. The lowest state is given, and that search can miss a lower one. The values in HSE06-D3(BJ), rev-vdW-DF2 and RPBE are such single points on r²SCAN+rVV10's structures, and not those methods' own minima or saddles. RPBE has no dispersion term, so can put a state that dispersion binds, as it does a large adsorbed molecule, far too high. Short launches in RPBE start each run, seed its spins, and print the charges of r²SCAN+rVV10's orbitals, which they then hold still. Their energies and forces, of which VASP can warn, aren't used. HSE06's exact exchange is on VASP's coarser grid (PRECFOCK = Fast), which by an estimate puts about 1% of such cases off by 0.02 to 0.05 eV, or over 10% of a small value.", "search": "Paths were searched with the potential PET-MAD (PET-MAD-S 1.6, learned from r²SCAN without spin), with D3(BJ) added. From 5 choices of reacting atoms it relaxed 80 poses with the bonds half made, tried to climb from 16 of them to saddles, and drove the bonds from 10 other starts, and found 10 paths, repeats included. The choices were of these sorts: end on; side on. One of the lowest paths was then tried in DFT. A lower path, or another reaction altogether, may exist. Any barrier between the gas and the path's start wasn't searched for in DFT. Beside those counts, a second search from 40 new starts, with another learned potential, offered DFT no further path. Paths that begin after some other reaction were refused.", "clusters": "A value “on a cluster” is the slab's in HSE06-D3(BJ), plus the named method's less HSE06-D3(BJ)'s on H16F2Ge2Si7, which is cut from each structure around the reacting atoms, with H on its 12 cut bonds. A gas is its own cluster. Those runs are PySCF's, all-electron and scalar-relativistic (X2C), with density fitting and no counterpoise correction. The functionals are in x2c-TZVPPall with added diffuse functions, and the VV10 and rVV10 terms are evaluated on densities that were converged without them. Whatever the cluster leaves out, such as most of a molecule's binding by dispersion, stays the hybrid's. As a test of the cut, the change from r²SCAN+rVV10 to HSE06-D3(BJ) in the reaction energy differs by 0.04 eV between cluster and slab, or 0% of that value. In six steps of deposition, ωB97M-V's values on a cluster lay a mean 0.07 eV (6%) from its values on the whole slab in our DFT code, mostly binding more, and 0.19 eV (25%) for one adsorption.", "zero_point_terms": "They are harmonic, from the vibrations of 9 atoms at and around the reacting bonds, with all the others held. DFT's are from central differences of 0.03 Å, which soften the turning of an X–H, so that a free H₂'s or HF's reads up to about 200i cm⁻¹. "}, "known_errors": ["Where 17 saddles from the same search were set against experiments, mostly for small molecules on silicon and metals, r²SCAN+rVV10's energy from the gas was off by 0.38 eV on average (70% of their mean size), and too low in 16. Against seven measured activation energies of eliminations from silanes, halodisilanes and germanes in the gas, r²SCAN+rVV10 with zero-point terms was off by 0.18 eV on average (8%), and missed our mark on the changes between like reactions (0.28 eV off, or about 100% of their mean size). On those molecules ωB97M-V (7%) and CCSD(T) (5%) met our marks. The highest step of one atom's removal didn't predict the measured activation energies of eight whole etches of Si and SiO₂, and missed our mark. Three of those, all by halogens or their atoms, had a stage for which no path to a stable product was found, and the other five were off by 0.8 eV on average (about 80%). These checks, and any counts of repeated searches, are from calculations in our DFT code, another code. The quickest 26 of 28 steps that were searched afresh in both codes had the same sort of outcome, though in one a search found only a part of the path. Their r²SCAN+rVV10 barriers and other energies differed by a mean 0.018 eV (under 2%), and by at most 0.05 eV but for two reaction energies (0.13 and 0.28 eV), whose searches probably found different products. The other 2 weren't compared.", "In a random 44 steps with a whole barrier, a harder search from another seed moved that by a mean 0.04 eV (3%), and lowered no highest saddle by over 0.05 eV, but in two it found only a barrier 0.3 or 0.5 eV (5 or 48%) higher. Of eight with a partial or stray path, it lowered one by 1.05 eV (75% of those barriers' mean). Of 11 with no barrier, it gave a saddle in one. ", "Energies are electronic ones, extrapolated to no smearing, with no zero-point, thermal or entropy terms and no spin–orbit coupling. They hold for this slab and coverage, and the slab's size wasn't varied for this case.", "Only this bond was searched, so the etchant may react more easily at another. "], "doubts": ["The alloy is one random arrangement, with each layer half Ge and every dimer Si–Ge, whereas Ge gathers at a real face.", "Some of these results are doubtful; see the notes after them."], "reacting_bonds": {"mechanism_searched": "A search for the cleavage of just this bond found no path from the whole etchant and surface. So this one asked only for one F–F bond's parting beside it, and the equation tells what followed.", "how_the_search_began": "end on", "bonds_to_break": ["F81–F82"], "pairs_that_the_search_drew_together": ["Si48–F81"]}, "outcome": "No barrier was found along this path. DFT followed it downhill to the reacted state. It starts 0.33 eV below the reactants apart, with the gas's nearest atom 2.7 Å from one of the surface's.", "values": [{"quantity": "barrier from the path's start to its end", "definition": "No saddle was found, in r²SCAN+rVV10. The other methods didn't test that.", "eV": {"r²SCAN+rVV10": 0.0}}, {"quantity": "reaction energy", "definition": "The energy of the path's end less that of the reactants apart. It's negative where the step releases energy. The product is the minimum in which this path ends, and may not be the lowest.", "eV": {"r²SCAN+rVV10": -7.06, "HSE06-D3(BJ)": -6.82, "rev-vdW-DF2": -6.7, "RPBE": -6.16, "ωB97M-V on a cluster": -7.17}, "agreement": "The slab's 3 methods with dispersion agree on the sign, and span 0.36 eV, or 5% of r²SCAN+rVV10's value. RPBE, without dispersion, has the same sign as r²SCAN+rVV10.", "zero_point_term_to_add_eV": {"r²SCAN+rVV10": 0.08}}], "states": {"about": "All of these are r²SCAN+rVV10's, unless a key names another method. An atom's number is its place in the cell, and a bonded neighbour is any atom within about 1.3 times the sum of the covalent radii, which at a saddle can be a mere contact. Energies count from the surface before the step, with any arriving gas far away. Stiff vibrations are the harmonic ones above 1300 cm⁻¹, of the atoms around the reacting bonds alone. A slab's gap and edges are those of the whole thin slab at its k-points, surface states and underside included, so they aren't the material's own. Those points omit Γ, so they can overstate even the slab's gap, and serve only to compare states. Where a molecule has no bound empty level, its LUMO is a state of its box. The dipole is the whole cell's, and is positive where its positive end is on top. Bader's charges are left out where their basins were doubtful, and on a slab with covalent bonds between like atoms, where their signs can mislead. Hirshfeld's are on another scale, and are usually several times smaller. ", "in_order": [{"state": "the surface before the step", "is": "a minimum", "stiff_vibrations_per_cm": [2083, 2155], "bonded_neighbours_Å": {"Si48": "Si35 2.35, Si55 2.36, Si40 2.40, Ge56 2.41"}, "hirshfeld_charges_e": {"Si48": 0.0}, "gap_eV": {"r²SCAN+rVV10": 1.68, "HSE06-D3(BJ)": 2.07}, "band_edges_from_the_vacuum_eV": {"r²SCAN+rVV10": {"highest_filled": -5.06, "lowest_empty": -3.38}, "HSE06-D3(BJ)": {"highest_filled": -5.27, "lowest_empty": -3.2}}, "dipole_e_Å": 0.01}, {"state": "the arriving gas", "is": "a molecule of F₂", "lengths_Å": {"F81–F82": 1.4}, "bonded_neighbours_Å": {"F81": "F82 1.40", "F82": "F81 1.40"}, "hirshfeld_charges_e": {"F81": 0.0, "F82": 0.0}, "homo_lumo_gap_eV": {"r²SCAN+rVV10": 4.66, "HSE06-D3(BJ)": 7.13}}, {"state": "the path's start", "is": "no minimum, but the point from which DFT's free relaxation began, as the potential's search placed it", "energy_eV": -0.33, "lengths_Å": {"F81–F82": 1.71, "Si48–F81": 3.87}}, {"state": "the path's end", "is": "a minimum", "energy_eV": -7.06, "lengths_Å": {"F81–F82": 2.5, "Si48–F81": 1.63}, "stiff_vibrations_per_cm": [2106, 2132], "bonded_neighbours_Å": {"Si48": "F81 1.63, Si40 2.35, Si35 2.36, Ge56 2.39", "F81": "Si48 1.63", "F82": "Si55 1.60"}, "hirshfeld_charges_e": {"Si48": 0.16, "F81": -0.16, "F82": -0.2}, "gap_eV": {"r²SCAN+rVV10": 1.72, "HSE06-D3(BJ)": 2.13}, "dipole_e_Å": -0.16, "other_bonds_since_the_reactants": "Si55–F82 formed, and Si48–Si55 parted"}]}, "structures": {"about": "Positions in Å of the reacting groups and the atoms that hold them, with the vacuum along +z. The minima and saddles are r²SCAN+rVV10's. The slab is periodic in its plane, so two bonded atoms may be printed a cell apart.", "the path's start": "Si35 2.76 0.00 12.40; Si40 0.04 2.76 12.63; Si48 1.45 1.29 13.88; Si55 0.50 -0.45 15.16; Ge56 3.23 2.18 15.25; F81 0.00 2.62 17.22; F82 0.82 1.85 18.51", "the path's end": "Si35 2.72 -0.04 12.39; Si40 0.05 2.87 12.46; Si48 1.50 1.50 13.69; Si55 0.31 -1.45 15.92; Ge56 3.26 2.19 15.16; F81 0.34 0.79 14.60; F82 0.42 -0.18 16.90"}, "notes_on_the_results": {"doubts": ["By the path's end, Si48–Si55 parted too. The search didn't ask for that, and the energies include it."]}, "run_times": ["search for the step's paths with the learned potential PET-MAD and D3(BJ), 2 runs (82 atoms): 1,100 to 5,912 s each on 16 vCPUs (AMD EPYC).", "starts for a second search with the learned potential PET-MAD and D3(BJ), 2 runs (82 atoms): 202 to 312 s each on 8 vCPUs (AMD EPYC).", "searches for saddles and their ends with a learned potential, and not DFT, 2 runs (82 atoms): 66 to 226 s each on one shared H100.", "search for the lowest product with the learned potential PET-MAD and D3(BJ) (82 atoms): 173 s on 16 vCPUs (Intel Xeon).", "single points of a molecule or a capped cluster in HSE06-D3(BJ), ωB97M-V, r²SCAN+rVV10, in a triple-zeta basis, in PySCF, 2 runs (25 to 27 atoms): 220 to 297 s each on 16 vCPUs (AMD EPYC).", "single points of a molecule or a capped cluster in HSE06-D3(BJ), ωB97M-V, r²SCAN+rVV10, in a triple-zeta basis, in PySCF (2 atoms): 13 s on 8 vCPUs (AMD EPYC).", "search for open lines to the bond with the learned potential PET-MAD and D3(BJ) (82 atoms): 362 s on 16 vCPUs (Intel Xeon).", "search for an intact product with the learned potential PET-MAD and D3(BJ) (82 atoms): 260 s on 16 vCPUs (Intel Xeon)."]}